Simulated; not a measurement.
{"material": "amorphous SiO₂/largely crystalline HfO₂ with an oxide layer of 75% Tc and 25% Ge", "family": "dipole layers between amorphous silica and largely crystalline hafnia", "design": {"dopant": "Ge", "codopant": "Tc", "share": 75}, "added_cations_1e14_per_cm2": {"Ge": 1.81, "Tc": 5.44}, "method": "Learned potentials made this structure. NEP89 quenched the two films, and PET-MAD relaxed them, and then, with every mass set to 25 u, melted the middle of the stack at 5000 K, held it at 3200 K for 4.5 ps, cooled it to 1400 K in 9 ps and then to 100 K, and relaxed it. r²SCAN at 500 eV (PAW, Γ point, dipole correction) then relaxed it for up to 12 steps, towards 0.12 eV/Å. Atoms tagged 0 stayed where the potentials put them, and those tagged 2 moved as one body. The undoped stacks' and crystalline oxides' values were calculated beforehand in the DFT code, with the same PAW files. A threshold shift is the vacuum step of a blank, which is the same stack with a layer of HfO₂, less this stack's. In trials with Tc alone, no chain of bonds joined the silica to the hafnia in 8 of 11 cells. The shift of such a cell is that of two separate faces with the oxide between them, and not of a bonded gate stack.", "check_against_measurements": "This method missed its check: for six elements, differences between mean shifts were 0.32 V off, where 0.25 was allowed and predicting no change gives 0.44. That supports a large change's direction, and not its size. The other quantities are unchecked. No measured shift was compared for Ge. No measured shift was compared for Tc.", "limits": "There is no silicon channel, gate metal or fixed charge, and the layer was put at the interface by hand. The potentials have no explicit long-range electrostatics. PET-MAD's energies favour large dipoles more than r²SCAN's do, so it probably exaggerates differences between layers. The slab's free faces can set its gap. The melt's height is fixed by an assumed volume for each oxide, which the added thickness mostly repeats.", "note": "This is one small glass. Its step scatters from glass to glass by 0.6 to 1.2 V, depending on the layer, so only the mean of many is a prediction. A state's shares are as the DFT code divides it among the atoms, and another division would give other shares.", "zero_of_the_shifts": "The blank only adds HfO₂ to HfO₂, which should shift nothing, yet its vacuum step lies 0.26 ± 0.05 V from that of the stack with no layer, for an unknown cause. So the zero of these shifts is unsure by about that much, and those from the blank were mostly more negative than the measured ones.", "r2SCAN": {"vacuum_step_hafnia_less_silica_eV": -0.224, "slab_gap_eV": 0.3, "highest_filled_state_shares": {"O": 0.96, "Si": 0.0, "Hf": 0.04, "Ge": 0.0, "Tc": 0.0}, "lowest_empty_state_shares": {"O": 0.49, "Si": 0.0, "Hf": 0.03, "Ge": 0.0, "Tc": 0.48}, "threshold_shift_V": -1.238, "largest_force_left_eV_per_angstrom": 0.093, "dopants": {"Ge": {"effective_coordination_number": 3.97, "oxygen_bond_angstrom": 1.759, "share_of_its_oxygens_on_Si": 1.0, "share_of_its_oxygens_on_Hf": 0.0}, "Tc": {"effective_coordination_number": 3.97, "oxygen_bond_angstrom": 1.723, "share_of_its_oxygens_on_Si": 0.08, "share_of_its_oxygens_on_Hf": 0.6}}, "Si_O_Si_bridges": 43, "oxygens_on_one_Si": 10, "O_O_bonds": 0}, "structure_from_the_learned_potentials": {"cell_angstrom": [10.5, 10.5, 32.0], "elements": "O Si O O O O O O O O O O O Si Si Si O O Si Si O O O O Si Si O Si Si O Si O Si O O O O Si O Si Si O O O Si O O O O O Si O O O O O O O Si O Si O Si O O Si Si Si Si O O O Hf O O Hf Hf O O O O O O O O O O O O Hf O O O Hf O Hf O O O O O O Hf O Hf O O Hf Hf Hf O O Hf O O O Hf Hf O O O O Hf O Hf Hf O Hf O Hf O Hf O O Hf Hf O O O Hf O O O Hf O Ge O O O O O O O O O O O Ge O O O O Tc O Tc O Tc O O Tc O Tc O Tc O O O", "tags": "011001110001000011001101111100011001001110000010100101100001111000110011111211222221112122211112112122211122112122221122112121221122211222111212111111111111111111111111111111111", "positions_angstrom": [[9.02, 7.674, 6.268], [8.626, 9.452, 12.259], [3.72, 5.169, 10.067], [6.569, 7.898, 8.878], [5.704, 0.952, 7.919], [2.414, 8.258, 12.601], [9.786, 8.91, 13.336], [2.475, 1.831, 9.858], [7.184, 9.766, 6.33], [5.627, 4.313, 5.702], [6.888, 3.154, 7.586], [0.041, 2.387, 10.675], [9.786, 10.264, 6.227], [10.114, 6.482, 6.606], [3.222, 9.884, 6.548], [6.782, 3.162, 5.958], [9.83, 3.814, 12.84], [1.422, 5.872, 13.504], [4.653, 4.762, 6.967], [9.652, 3.538, 6.242], [5.864, 6.25, 10.683], [1.631, 6.423, 10.975], [3.261, 10.345, 8.1], [5.712, 2.662, 9.944], [4.712, 5.34, 11.351], [2.246, 5.752, 9.649], [2.166, 9.765, 10.337], [9.401, 3.358, 11.347], [9.175, 4.836, 8.864], [6.327, 1.685, 5.468], [5.993, 0.391, 6.395], [6.607, 10.109, 10.223], [2.769, 9.646, 11.847], [0.166, 2.249, 6.101], [3.303, 5.57, 6.543], [2.0, 3.584, 11.899], [5.41, 5.811, 7.933], [2.508, 6.942, 6.96], [4.394, 9.824, 11.837], [6.257, 2.771, 11.446], [7.621, 8.969, 9.561], [2.224, 7.022, 8.552], [3.272, 8.268, 6.467], [9.987, 6.098, 8.198], [8.67, 9.215, 6.758], [1.891, 0.118, 5.926], [8.566, 8.598, 10.861], [4.352, 3.371, 7.804], [5.897, 1.385, 12.17], [10.084, 5.055, 5.795], [0.534, 0.724, 6.63], [9.598, 4.641, 10.394], [1.067, 7.062, 6.248], [1.862, 0.203, 12.714], [5.43, 4.04, 12.028], [8.748, 9.251, 8.38], [8.274, 3.358, 5.386], [9.363, 3.619, 7.825], [5.638, 2.512, 8.392], [1.113, 3.46, 14.779], [5.951, 10.321, 11.726], [3.854, 6.089, 12.491], [1.528, 3.03, 10.41], [4.597, 10.316, 5.828], [0.81, 0.624, 8.259], [6.348, 6.304, 9.133], [0.513, 2.209, 15.611], [2.332, 6.669, 12.415], [2.168, 0.381, 9.149], [7.698, 5.417, 9.128], [7.053, 9.595, 12.711], [1.519, 4.302, 9.344], [6.34, 8.889, 18.711], [3.599, 1.745, 19.252], [10.465, 9.126, 20.389], [1.941, 0.625, 26.181], [3.589, 10.14, 19.434], [8.78, 5.676, 17.95], [3.69, 7.024, 26.613], [3.69, 9.831, 26.554], [7.189, 9.833, 26.561], [7.192, 1.774, 26.612], [3.69, 4.582, 26.559], [1.1, 7.317, 18.265], [4.206, 0.477, 16.302], [7.38, 2.625, 22.804], [8.93, 4.628, 24.605], [1.675, 6.766, 21.721], [8.939, 7.35, 24.797], [8.939, 0.628, 26.184], [5.439, 9.876, 24.6], [7.354, 1.745, 20.131], [4.296, 5.994, 22.294], [2.15, 6.534, 19.706], [7.895, 7.929, 19.64], [1.94, 5.876, 26.186], [0.487, 5.051, 19.556], [3.813, 2.528, 14.612], [8.929, 9.877, 24.599], [3.656, 8.506, 22.928], [7.188, 4.584, 26.567], [5.439, 4.628, 24.604], [5.441, 0.626, 26.185], [2.738, 0.288, 21.309], [3.057, 2.32, 21.16], [2.649, 8.449, 20.205], [3.69, 1.772, 26.611], [0.191, 3.212, 25.085], [9.073, 8.329, 21.704], [2.521, 5.215, 22.706], [1.938, 4.624, 24.603], [6.429, 4.39, 19.284], [3.692, 8.462, 25.082], [1.941, 2.097, 24.794], [5.44, 7.349, 24.8], [1.938, 9.872, 24.598], [7.929, 5.844, 19.925], [4.896, 5.004, 20.526], [0.188, 9.832, 26.551], [0.191, 7.024, 26.611], [5.566, 0.281, 18.933], [0.131, 8.586, 22.932], [0.191, 8.461, 25.081], [4.651, 3.054, 17.19], [7.19, 3.217, 25.088], [5.436, 7.796, 22.192], [7.192, 7.026, 26.614], [3.691, 3.213, 25.085], [2.67, 4.435, 20.774], [0.412, 9.152, 18.461], [0.192, 1.773, 26.61], [8.939, 5.878, 26.188], [5.443, 2.1, 24.799], [6.382, 6.264, 21.088], [5.659, 2.343, 18.971], [5.441, 5.877, 26.189], [8.94, 2.101, 24.797], [0.189, 4.582, 26.556], [4.432, 8.639, 17.869], [1.923, 8.933, 22.037], [3.306, 3.264, 22.932], [1.94, 7.346, 24.796], [8.864, 3.806, 20.563], [7.19, 8.466, 25.085], [5.278, 8.765, 20.463], [0.204, 10.479, 13.261], [7.862, 2.917, 11.395], [5.768, 0.488, 22.082], [9.816, 0.251, 17.672], [9.227, 6.392, 21.298], [0.437, 4.253, 22.465], [9.488, 8.193, 16.864], [7.266, 8.287, 22.796], [7.46, 10.024, 17.443], [8.506, 0.089, 21.95], [4.987, 2.973, 20.844], [9.68, 2.462, 16.448], [0.989, 4.204, 13.225], [3.969, 6.057, 19.176], [1.86, 2.007, 16.62], [7.244, 2.121, 17.499], [8.136, 0.68, 15.209], [3.911, 8.018, 16.185], [2.026, 10.17, 18.27], [7.24, 1.246, 21.795], [2.382, 8.596, 15.77], [0.058, 3.935, 20.795], [4.998, 8.495, 14.995], [8.44, 6.231, 15.204], [8.39, 6.878, 16.739], [9.374, 0.448, 12.15], [8.383, 0.951, 16.842], [0.335, 0.848, 14.757], [3.623, 2.045, 16.194], [6.765, 7.406, 17.128], [3.862, 6.338, 16.187], [0.857, 2.408, 20.551]]}, "structure_after_r2SCAN": {"cell_angstrom": [10.5, 10.5, 32.0], "elements": "O Si O O O O O O O O O O O Si Si Si O O Si Si O O O O Si Si O Si Si O Si O Si O O O O Si O Si Si O O O Si O O O O O Si O O O O O O O Si O Si O Si O O Si Si Si Si O O O Hf O O Hf Hf O O O O O O O O O O O O Hf O O O Hf O Hf O O O O O O Hf O Hf O O Hf Hf Hf O O Hf O O O Hf Hf O O O O Hf O Hf Hf O Hf O Hf O Hf O O Hf Hf O O O Hf O O O Hf O Ge O O O O O O O O O O O Ge O O O O Tc O Tc O Tc O O Tc O Tc O Tc O O O", "tags": "011001110001000011001101111100011001001110000010100101100001111000110011111211222221112122211112112122211122112122221122112121221122211222111212111111111111111111111111111111111", "positions_angstrom": [[9.02, 7.674, 6.268], [8.627, 9.419, 12.24], [3.718, 5.166, 10.064], [6.569, 7.898, 8.878], [5.704, 0.952, 7.919], [2.417, 8.242, 12.592], [9.8, 8.878, 13.296], [2.476, 1.822, 9.871], [7.184, 9.766, 6.33], [5.627, 4.313, 5.702], [6.888, 3.154, 7.586], [0.039, 2.394, 10.695], [9.786, 10.264, 6.227], [10.114, 6.482, 6.606], [3.222, 9.884, 6.548], [6.782, 3.162, 5.958], [9.846, 3.826, 12.851], [1.442, 5.843, 13.518], [4.653, 4.762, 6.967], [9.652, 3.538, 6.242], [5.862, 6.241, 10.68], [1.626, 6.409, 10.98], [3.261, 10.345, 8.1], [5.732, 2.654, 9.942], [4.713, 5.33, 11.348], [2.245, 5.748, 9.651], [2.172, 9.742, 10.314], [9.404, 3.374, 11.362], [9.175, 4.836, 8.864], [6.327, 1.685, 5.468], [5.993, 0.391, 6.395], [6.624, 10.112, 10.215], [2.777, 9.624, 11.823], [0.166, 2.249, 6.101], [3.303, 5.57, 6.543], [2.009, 3.561, 11.924], [5.41, 5.811, 7.933], [2.508, 6.942, 6.96], [4.401, 9.813, 11.812], [6.264, 2.763, 11.448], [7.625, 8.962, 9.556], [2.224, 7.022, 8.552], [3.272, 8.268, 6.467], [9.987, 6.098, 8.198], [8.67, 9.215, 6.758], [1.891, 0.118, 5.926], [8.556, 8.559, 10.849], [4.352, 3.371, 7.804], [5.913, 1.368, 12.164], [10.084, 5.055, 5.795], [0.534, 0.724, 6.63], [9.6, 4.646, 10.394], [1.067, 7.062, 6.248], [1.866, 0.188, 12.668], [5.418, 4.024, 12.02], [8.748, 9.251, 8.38], [8.274, 3.358, 5.386], [9.363, 3.619, 7.825], [5.638, 2.512, 8.392], [1.121, 3.399, 14.812], [5.96, 10.306, 11.715], [3.854, 6.08, 12.484], [1.531, 3.022, 10.432], [4.597, 10.316, 5.828], [0.81, 0.624, 8.259], [6.348, 6.304, 9.133], [0.556, 2.107, 15.619], [2.331, 6.65, 12.418], [2.168, 0.381, 9.149], [7.698, 5.417, 9.128], [7.053, 9.565, 12.698], [1.522, 4.293, 9.36], [6.364, 8.46, 18.546], [3.798, 1.431, 19.405], [10.267, 8.794, 20.252], [2.332, 0.157, 26.317], [3.723, 9.845, 19.566], [8.779, 5.17, 17.788], [4.081, 6.556, 26.749], [4.081, 9.363, 26.69], [7.58, 9.365, 26.698], [7.583, 1.306, 26.748], [4.082, 4.114, 26.695], [1.404, 7.053, 18.46], [4.211, 0.226, 16.153], [7.682, 2.21, 22.92], [9.322, 4.16, 24.741], [2.026, 6.433, 21.939], [9.33, 6.882, 24.934], [9.331, 0.16, 26.32], [5.83, 9.408, 24.736], [7.541, 1.306, 20.22], [4.65, 5.619, 22.429], [2.424, 6.258, 19.91], [7.841, 7.235, 19.115], [2.332, 5.408, 26.322], [0.822, 4.715, 19.656], [3.903, 2.458, 14.674], [9.32, 9.409, 24.736], [4.12, 8.105, 23.085], [7.579, 4.116, 26.703], [5.83, 4.16, 24.741], [5.833, 0.158, 26.321], [3.031, -0.023, 21.533], [3.341, 2.0, 21.33], [2.88, 8.178, 20.451], [4.081, 1.304, 26.748], [0.582, 2.744, 25.222], [9.448, 8.021, 21.91], [2.876, 4.873, 22.882], [2.329, 4.156, 24.739], [6.622, 3.984, 19.328], [4.083, 7.994, 25.219], [2.332, 1.629, 24.93], [5.832, 6.881, 24.936], [2.329, 9.404, 24.734], [8.164, 5.431, 19.872], [5.178, 4.634, 20.64], [0.579, 9.364, 26.687], [0.582, 6.556, 26.748], [5.67, -0.106, 18.877], [0.539, 8.256, 23.035], [0.582, 7.993, 25.218], [4.736, 2.687, 17.298], [7.582, 2.749, 25.225], [5.829, 7.406, 22.207], [7.583, 6.558, 26.75], [4.082, 2.745, 25.221], [2.966, 4.1, 20.945], [0.513, 8.815, 18.446], [0.583, 1.305, 26.747], [9.33, 5.41, 26.325], [5.834, 1.632, 24.936], [6.719, 5.836, 21.168], [5.852, 1.945, 19.064], [5.832, 5.409, 26.326], [9.332, 1.633, 24.934], [0.58, 4.114, 26.693], [4.376, 8.307, 17.865], [2.402, 8.638, 22.361], [3.647, 2.888, 23.076], [2.331, 6.878, 24.932], [9.181, 3.441, 20.651], [7.581, 7.998, 25.222], [5.613, 8.337, 20.449], [0.21, 10.446, 13.206], [7.865, 2.934, 11.42], [6.054, 0.039, 22.218], [10.013, -0.05, 17.533], [9.464, 6.179, 21.173], [0.711, 4.019, 22.538], [9.633, 7.789, 16.995], [7.618, 7.888, 22.883], [7.618, 9.69, 17.452], [8.798, -0.274, 22.08], [5.268, 2.585, 20.97], [9.739, 2.25, 16.496], [1.006, 4.168, 13.266], [4.241, 5.789, 19.366], [1.935, 1.848, 16.592], [7.382, 1.777, 17.566], [8.232, 0.437, 15.219], [3.489, 7.708, 16.343], [2.114, 9.918, 18.517], [7.498, 0.838, 21.906], [1.991, 8.487, 16.129], [0.365, 3.609, 20.894], [4.445, 8.039, 15.006], [8.716, 5.983, 15.194], [8.467, 6.54, 16.742], [9.37, 0.416, 12.11], [8.512, 0.629, 16.854], [0.388, 0.799, 14.691], [3.701, 1.818, 16.198], [6.815, 7.137, 16.766], [3.286, 6.043, 16.398], [1.137, 2.072, 20.7]]}, "run_times": ["melt and quench of 2 cells with the learned potential PET-MAD, 64 runs (177 atoms): 2,318 to 9,558 s each on 4 vCPUs (AMD EPYC, Intel Xeon).", "r²SCAN relaxation, 124 runs (177 atoms): 171 to 2,116 s each on 16 vCPUs (AMD EPYC, Intel Xeon).", "HSE06 single point, 3 runs (177 atoms): 938 to 993 s each on 16 vCPUs (AMD EPYC)."]}